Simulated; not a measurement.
{"formula": "IrPTe", "space_group": "P2_1/c", "property": "phonon spectrum", "method": {"name": "harmonic phonons by finite displacements in r²SCAN", "program": "The DFT code for the forces and phonopy 4.13 for the interpolation, with our own scripts for the force constants and sums", "known_error": "In our tests of r²SCAN on insulators without moments, the highest optical frequency at Γ, without any longitudinal shift, was typically 1.3% from the measured one (91 crystals) and the entropy at 298 K 1.2% (62), with nine in ten within about 6 and 4%, but one soft polar mode was 30% too low."}, "notes": ["The force constants are from frozen waves at 8 distinct wavevectors, on a superlattice that is at least 12 Å across.", "The LO–TO splitting is from Born charges and ε∞ found by perturbation theory with r²SCAN.", "The sums over the modes are given whether or not the crystal survives to each temperature, and leave out anharmonicity and thermal expansion.", "An instability between the calculated wavevectors could be missed, as could a weak one to a uniform strain.", "The Debye temperature is that of a Debye spectrum with the same mean frequency, and can lie far from the usual one, which rests on the sound waves.", "The dispersion's lines are in the reciprocal axes of the conventional cell, and run from Γ up to the wave that doubles the primitive cell. A point with * is interpolated, which is least sure for the lowest branches, and can make a real mode imaginary. At ζ = 0 the longitudinal modes have their shift for that direction.", "Wavevectors q are in the reciprocal axes of the conventional cell.", "The values leave out spin–orbit coupling."], "caution": "The crystal's structure or ground state is in some doubt; see the notes after the results.", "structure": {"cell": {"a": 6.308, "b": 6.062, "c": 6.247, "beta": 103.94}, "sites": [["Ir", "4e", 0.2237, 0.0234, 0.2417], ["P", "4e", 0.1307, 0.1266, 0.8649], ["Te", "4e", 0.3438, 0.6217, 0.158]], "relaxed_in": "r²SCAN", "starting_structure": "a calculated one from the Alexandria database"}, "values": {"has_imaginary_modes": false, "highest_frequency_cm-1": 427, "optical_frequencies_at_gamma_cm-1": [104, 107, 110, 116, 118, 129, 158, 164, 167, 168, 171, 172, 174, 174, 176, 180, 184, 199, 200, 204, 215, 318, 333, 340, 346, 351, 359, 361, 363, 377, 405, 407, 425], "frequencies_at_zone_boundary_cm-1": {"q = (1/2, 0, 0)": [66, 74, 76, 81, 116, 135, 135, 135, 138, 141, 143, 144, 150, 158, 158, 168, 170, 172, 187, 195, 199, 204, 209, 214, 327, 339, 344, 346, 349, 362, 363, 364, 378, 398, 422, 424], "q = (0, 1/2, 0)": [72, 72, 86, 86, 117, 117, 135, 135, 138, 138, 144, 144, 162, 162, 170, 170, 178, 178, 189, 189, 198, 198, 210, 210, 331, 331, 341, 341, 361, 361, 367, 367, 388, 388, 420, 420], "q = (0, 0, 1/2)": [72, 72, 78, 78, 128, 128, 134, 134, 137, 137, 147, 147, 157, 157, 161, 161, 170, 170, 193, 193, 203, 203, 211, 211, 327, 327, 348, 348, 357, 357, 364, 364, 396, 396, 414, 414], "q = (1/2, 0, 1/2)": [88, 88, 104, 104, 115, 115, 133, 133, 136, 136, 150, 150, 157, 157, 162, 162, 170, 170, 183, 183, 204, 204, 208, 208, 331, 331, 352, 352, 359, 359, 368, 368, 390, 390, 414, 414], "q = (1/2, 1/2, 1/2)": [90, 90, 110, 110, 128, 128, 130, 130, 141, 141, 147, 147, 153, 153, 161, 161, 174, 174, 179, 179, 200, 200, 208, 208, 344, 344, 352, 352, 357, 357, 363, 363, 405, 405, 410, 410], "q = (1/2, 1/2, 0)": [103, 103, 107, 107, 113, 113, 121, 121, 140, 140, 149, 149, 153, 153, 158, 158, 173, 173, 192, 192, 197, 197, 209, 209, 339, 339, 343, 343, 361, 361, 369, 369, 386, 386, 421, 421], "q = (0, 1/2, 1/2)": [105, 105, 107, 107, 118, 118, 120, 120, 143, 143, 145, 145, 151, 151, 163, 163, 166, 166, 189, 189, 207, 207, 208, 208, 339, 339, 344, 344, 354, 354, 360, 360, 407, 407, 411, 411]}, "dispersion_cm-1": {"(ζ, 0, 0)": {"ζ = 0": [0, 0, 0, 104, 107, 110, 116, 118, 129, 158, 164, 167, 168, 171, 172, 174, 176, 177, 180, 185, 199, 202, 204, 215, 318, 333, 346, 346, 351, 359, 361, 366, 377, 405, 418, 425], "ζ = 1/4*": [37, 41, 70, 97, 106, 119, 122, 122, 133, 152, 159, 160, 161, 162, 167, 170, 172, 174, 185, 193, 196, 204, 207, 215, 322, 336, 345, 346, 350, 361, 362, 364, 378, 402, 420, 425], "ζ = 1/2": [66, 74, 76, 81, 116, 135, 135, 135, 138, 141, 143, 144, 150, 158, 158, 168, 170, 172, 187, 195, 199, 204, 209, 214, 327, 339, 344, 346, 349, 362, 363, 364, 378, 398, 422, 424]}, "(0, ζ, 0)": {"ζ = 0": [0, 0, 0, 104, 107, 110, 116, 118, 130, 158, 164, 167, 168, 171, 172, 174, 174, 176, 184, 184, 199, 200, 209, 215, 318, 340, 343, 346, 351, 359, 363, 377, 379, 406, 407, 425], "ζ = 1/4*": [36, 47, 77, 99, 110, 112, 120, 123, 124, 156, 158, 160, 164, 166, 169, 171, 177, 179, 186, 187, 198, 199, 208, 213, 322, 338, 342, 344, 355, 356, 368, 371, 383, 399, 411, 425], "ζ = 1/2": [72, 72, 86, 86, 117, 117, 135, 135, 138, 138, 144, 144, 162, 162, 170, 170, 178, 178, 189, 189, 198, 198, 210, 210, 331, 331, 341, 341, 361, 361, 367, 367, 388, 388, 420, 420]}, "(0, 0, ζ)": {"ζ = 0": [0, 0, 0, 104, 107, 110, 116, 118, 129, 158, 164, 167, 168, 171, 172, 174, 176, 176, 180, 188, 199, 200, 204, 215, 318, 333, 346, 351, 352, 359, 361, 367, 377, 405, 409, 425], "ζ = 1/4*": [38, 41, 74, 98, 103, 118, 123, 125, 134, 151, 158, 158, 162, 163, 167, 170, 172, 173, 187, 193, 199, 204, 205, 215, 320, 332, 347, 350, 354, 357, 362, 367, 382, 404, 410, 422], "ζ = 1/2": [72, 72, 78, 78, 128, 128, 134, 134, 137, 137, 147, 147, 157, 157, 161, 161, 170, 170, 193, 193, 203, 203, 211, 211, 327, 327, 348, 348, 357, 357, 364, 364, 396, 396, 414, 414]}}, "density_of_states": {"bin_width_cm-1": 25, "percent_of_modes": [0, 1, 2, 5, 10, 13, 18, 8, 9, 0, 0, 0, 1, 10, 12, 4, 7, 0]}, "mean_frequency_cm-1": 223, "mean_frequency_by_element_cm-1": {"Ir": 151, "P": 354, "Te": 163}, "debye_temperature_of_the_mean_frequency_K": 428, "widest_gap_cm-1": 103, "branch_groups": [{"branches": 24, "range_cm-1": [0, 215], "kinetic_energy_percent": {"Te": 49, "Ir": 48}}, {"branches": 12, "range_cm-1": [318, 427], "kinetic_energy_percent": {"P": 94}}], "zero_point_energy_meV_per_atom": 41.5, "vibrational_free_energy_meV_per_atom": {"50 K": 41, "100 K": 39, "200 K": 24, "298 K": 0, "600 K": -115, "1000 K": -325}, "vibrational_entropy_J_per_K_mol_atoms": {"50 K": 1.9, "100 K": 7.9, "200 K": 19.2, "298 K": 27.7, "600 K": 44.1, "1000 K": 56.6}, "isochoric_heat_capacity_J_per_K_mol_atoms": {"50 K": 4.9, "100 K": 12.6, "200 K": 19.8, "298 K": 22.3, "600 K": 24.2, "1000 K": 24.7}, "isochoric_specific_heat_at_298_K_J_per_g_K": 0.191, "mean_on_site_force_constant_N_per_m": {"Ir": 297, "P": 237, "Te": 217}, "rms_displacement_along_one_axis_at_298_K_Å": {"Ir": 0.052, "P": 0.059, "Te": 0.057}, "rms_displacement_along_one_axis_at_0_K_Å": {"Ir": 0.026, "P": 0.041, "Te": 0.03}, "rms_displacement_by_axis_at_298_K_Å": {"Ir": {"a": 0.053, "b": 0.05, "c": 0.052}, "P": {"a": 0.061, "b": 0.058, "c": 0.06}, "Te": {"a": 0.058, "b": 0.055, "c": 0.057}}}, "ground_state": {"method": "r²SCAN", "program": "dft", "energy_above_hull_meV_per_atom": 0, "magnetic_order": "none"}, "notes_on_the_results": {"notes": ["The optical frequencies at Γ are without the shift of the longitudinal modes, which takes none above the highest.", "The zone's boundary is listed only where a wave doubles the cell. The softest mode there has 58% of its kinetic energy on Ir, 31% on Te and 11% on P, and moves the atoms mostly along c.", "The remaining notes are on the crystal's structure and ground state.", "Without spin–orbit coupling, a narrow gap in r²SCAN of a compound of Sb, Te, Hg or Tl can be too wide as well as too narrow."]}, "run_times": {"this_property": ["r²SCAN single point, 82 runs: from 21 s (12 atoms, 288 k-points) to 3.6 min (24 atoms, 144 k-points) on 16 vCPUs, summing to 97 min.", "r²SCAN DFPT permittivity and Born charges with their ground state (12 atoms, 96 k-points, further k-points of its own for the field's response): 90 s on 16 vCPUs (Intel Xeon).", "phonopy, phonon spectrum and thermal properties from given force constants (12 atoms): 4 s on 4 vCPUs (AMD EPYC).", "phonopy, phonon density of states from given force constants (12 atoms): 3 s on 4 vCPUs (AMD EPYC).", "phonopy, phonon dispersion from given force constants (12 atoms): 2 s on 4 vCPUs (AMD EPYC).", "Together these used 26 vCPU-hours."]}}